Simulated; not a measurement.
{"formula": "Ba3SnRuO7", "space_group": "I4mm", "property": "band gap", "method": {"name": "HSE06, without phonons or spin–orbit coupling", "program": "dft", "known_error": "In our tests HSE06 left no gap in two magnets that are measured to have one of about 1 eV or more."}, "notes": ["The calculation keeps the crystal's symmetry, so it could miss a gap that needs orbitals or charges to order, or atoms to pair.", "Spin–orbit coupling, which is left out, can open a gap in a partly filled 4d or 5d shell.", "The remaining notes are on the crystal's structure and ground state.", "Without a U, r²SCAN can turn an insulating oxide or halide with moments into a metal.", "The magnetic orders were compared without spin–orbit coupling, which is strong on Ru, and can change which is lowest.", "r²SCAN can give a metal moments that are too large, or that the real one lacks, and can choose the wrong order."], "caution": "Some of these results are doubtful; see the notes after them.", "structure": {"cell": {"a": 4.071, "c": 21.59}, "sites": [["Ba", "2a", 0, 0, 0], ["Ba", "2a", 0, 0, 0.1806], ["Ba", "2a", 0, 0, 0.3697], ["Sn", "2a", 0, 0, 0.779], ["Ru", "2a", 0, 0, 0.5865], ["O", "2a", 0, 0, 0.494], ["O", "2a", 0, 0, 0.682], ["O", "2a", 0, 0, 0.8754], ["O", "4b", 0, 0.5, 0.0872], ["O", "4b", 0, 0.5, 0.2782]], "relaxed_in": "r²SCAN", "starting_structure": "a calculated one, made by putting other elements into a structure from the Materials Project or the Crystallography Open Database and relaxing it with the learned potential PET-OMat"}, "values": {"band_gap_eV": 0.0}, "ground_state": {"method": "r²SCAN", "program": "dft", "energy_above_hull_meV_per_atom": 24, "band_gap_eV": 0.0, "band_gap_with_spin_orbit_eV": 0.0, "magnetic_order": "ferromagnetic", "kind_of_order_is_decided_in_this_method": false}, "notes_on_the_results": {"notes": ["It isn't counted as a half-metal in HSE06: the majority spin has a gap of 1.04 eV, but the Fermi level lies at or beyond its upper edge.", "HSE06's state is the lower of two that were found with the d or f orbitals filled differently, by 5 meV per atom.", "The remaining notes are on the crystal's structure and ground state.", "The magnetic order is undecided, since the lowest states are too close to rank with confidence."]}, "run_times": {"this_property": ["HSE06 single point with band energies (12 atoms, 147 k-points, bands at 7 k-points, spin-polarised): 6.4 min on 16 vCPUs (AMD EPYC).", "PBEsol+U single point, 2 runs (12 atoms, 25 k-points, spin-polarised): 20 to 40 s each on 4 vCPUs (Intel Xeon).", "PBEsol+U search for the lowest filling of the orbitals (12 atoms, 25 k-points, spin-polarised, light settings): 5.3 min on 4 vCPUs (Intel Xeon).", "PBEsol+U single point, 2 runs (12 atoms, 25 k-points, spin-polarised): 13 to 15 s each on 4 vCPUs (Intel Xeon).", "HSE06 single point with band energies (12 atoms, 147 k-points, bands at 7 k-points, spin-polarised): 1.7 min on 16 vCPUs (AMD EPYC).", "Together these used 2.6 vCPU-hours."]}}